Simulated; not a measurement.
{"formula": "ZrTa2NbB4", "space_group": "Pmm2", "property": "plasma frequency and Fermi velocity", "method": {"name": "r²SCAN", "program": "The DFT code and BoltzTraP2 26.3.1", "known_error": "In our tests on 28 metals, its plasma frequencies missed the measured ones by 13% in the median and were mostly too high, most of all in the magnets Fe and FeSn, at 1.7 and 2.6 times the measured."}, "notes": ["BoltzTraP2 interpolated the bands from 2400 irreducible k-points. The sums over the Fermi surface are at 300 K, without spin–orbit coupling. The plasma frequency is Drude's, unscreened. All electrons are taken to have one mean free path λ, which isn't calculated. Correlations that make electrons heavier are left out."], "values": {"plasma_frequency_eV": 3.78, "rms_fermi_velocity_1e5_m_per_s": 5.29, "resistivity_times_mean_free_path_1e-16_ohm_m2": 19.6, "lowest_plasma_frequency_eV": 2.93, "highest_plasma_frequency_eV": 4.65, "resistivity_times_mean_free_path_along_best_axis_1e-16_ohm_m2": 13.6, "resistivity_times_mean_free_path_along_worst_axis_1e-16_ohm_m2": 29.9}, "structure": {"cell": {"a": 3.174, "b": 3.329, "c": 8.94}, "sites": [["Zr", "1a", 0, 0, 0], ["Ta", "1c", 0.5, 0, 0.2963], ["Ta", "1d", 0.5, 0.5, 0.7829], ["Nb", "1b", 0, 0.5, 0.5011], ["B", "1a", 0, 0, 0.7008], ["B", "1b", 0, 0.5, 0.2126], ["B", "1c", 0.5, 0, 0.586], ["B", "1d", 0.5, 0.5, 0.104]], "relaxed_in": "r²SCAN", "starting_structure": "a calculated one, made by putting other elements into a structure from the Materials Project or the Crystallography Open Database and relaxing it with the learned potential PET-OMat"}, "ground_state": {"method": "r²SCAN", "program": "dft", "energy_above_hull_meV_per_atom": 26, "magnetic_order": "none"}, "notes_on_the_results": {"notes": ["The plasma frequency is 4.65 eV along a, 3.54 along b and 2.93 along c, with a root mean square of 3.78. On their own k-mesh, these sums have 0.23 states per eV and atom at the Fermi level.", "The resistivity times λ is 13.6 × 10⁻¹⁶ Ω m² along a, 21.6 along b and 29.9 along c, with a harmonic mean of 19.6."]}, "run_times": {"this_property": ["r²SCAN single point with band energies (8 atoms, 432 k-points, bands at 150 k-points): 20 s on 4 vCPUs (AMD EPYC).", "r²SCAN single point with band energies, 6 runs (8 atoms, 432 k-points): from 11 s (bands at 360 k-points) to 30 s (bands at 2,400 k-points) on 16 vCPUs (AMD EPYC), summing to 95 s.", "BoltzTraP2, band interpolation and Boltzmann transport, 4 runs (8 atoms): from 5 s (5 bands, 150 irreducible k-points) to 33 s (6 bands, 2,400 irreducible k-points) on 4 vCPUs (Intel Xeon), summing to 51 s.", "Together these used 30 vCPU-minutes."]}}